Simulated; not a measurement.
{"series": "Displacing an atom A, bonded to 6 X, in crystals AX2 of the 2H structure, with the kick's direction fixed (random direction 5, along [0.69 0.31 −1 −0.51], 31° from pointing at a bonded neighbour)", "what_changes": "the crystal", "about": "These values are gathered from the members' own records, and the series may have further members that aren't given here. A pair of members is compared in the methods that have both. The methods disagree on it if two put it in opposite orders, each by more than any stated margin, and it's otherwise too close to tell if one is within that margin. Signs are counted likewise. A percentage is null where the mean size is within the margin. Agreement between methods doesn't show that they're right.", "quantities": [{"quantity": "the threshold displacement energy for any lasting damage, in eV", "methods_and_checks": ["Molecular dynamics in r²SCAN, in VASP, from rest, in cells of about 140 to 200 atoms. The damage may be among any of the crystal's elements, and not only the struck one. In crystals of this sort these thresholds haven't been checked against measurements. In oxides, the same method's least thresholds for O came out 60% and 72% under two measured ones."], "members": [{"member": "Mo in MoS2", "note": "This is the bulk crystal, in which the next layer stops an atom that would leave a monolayer.", "r²SCAN": 21.6}, {"member": "W in WS2", "note": "This is the bulk crystal, in which the next layer stops an atom that would leave a monolayer.", "r²SCAN": 16.4}, {"member": "W in WSe2", "note": "In this direction the damage was watched three times as long as in others, since that of one kick had healed, or seemed to change, after the usual time. This is the bulk crystal, in which the next layer stops an atom that would leave a monolayer. At 32.6 eV the total energy drifted by -1.1 eV, or 4% of the kick. ", "r²SCAN": 31.1}]}, {"quantity": "the threshold displacement energy for a vacancy and an interstitial, in eV", "methods_and_checks": ["Molecular dynamics in r²SCAN, in VASP, from rest, in cells of about 140 to 200 atoms. The damage may be among any of the crystal's elements, and not only the struck one. In crystals of this sort these thresholds haven't been checked against measurements. In oxides, the same method's least thresholds for O came out 60% and 72% under two measured ones."], "members": [{"member": "Mo in MoS2", "note": "This is the bulk crystal, in which the next layer stops an atom that would leave a monolayer.", "r²SCAN": 23.7}, {"member": "W in WS2", "note": "This is the bulk crystal, in which the next layer stops an atom that would leave a monolayer.", "r²SCAN": 16.4}, {"member": "W in WSe2", "note": "In this direction the damage was watched three times as long as in others, since that of one kick had healed, or seemed to change, after the usual time. This is the bulk crystal, in which the next layer stops an atom that would leave a monolayer. At 32.6 eV the total energy drifted by -1.1 eV, or 4% of the kick. ", "r²SCAN": 31.1}]}, {"quantity": "the energy stored in the relaxed damage that the weakest damaging kick leaves, in eV", "methods_and_checks": ["Single points in VASP, without spin, on the damage that r²SCAN's molecular dynamics left, relaxed in r²SCAN. The members' damage may be of different kinds. These energies haven't been checked against measurements."], "members": [{"member": "Mo in MoS2", "note": "This is the bulk crystal, in which the next layer stops an atom that would leave a monolayer.", "r²SCAN": 8.8, "PBEsol": 8.41, "RPBE": 8.43, "HSE06": 9.2}, {"member": "W in WS2", "note": "This is the bulk crystal, in which the next layer stops an atom that would leave a monolayer.", "r²SCAN": 9.53, "PBEsol": 9.24, "RPBE": 9.38, "HSE06": 10.24}, {"member": "W in WSe2", "note": "In this direction the damage was watched three times as long as in others, since that of one kick had healed, or seemed to change, after the usual time. This is the bulk crystal, in which the next layer stops an atom that would leave a monolayer. At 32.6 eV the total energy drifted by -1.1 eV, or 4% of the kick. ", "r²SCAN": 9.16, "PBEsol": 8.8, "RPBE": 8.98, "HSE06": 9.78}], "agreement": {"margin": 0.2, "all methods": {"on_each_member's_sign": {"agree": 3, "disagree": 0}, "on_each_pair's_order": {"agree": 3, "disagree": 0}}, "PBEsol against r²SCAN": {"on_each_member's_sign": {"agree": 3, "disagree": 0}, "on_each_pair's_order": {"agree": 3, "disagree": 0}, "mean_difference": -0.347, "mean_absolute_difference_as_percent_of_the_mean_size": 3.8, "mean_absolute_difference_in_changes_between_members_as_percent_of_their_mean_size": 13.7}, "RPBE against r²SCAN": {"on_each_member's_sign": {"agree": 3, "disagree": 0}, "on_each_pair's_order": {"agree": 3, "disagree": 0}, "mean_difference": -0.233, "mean_absolute_difference_as_percent_of_the_mean_size": 2.5, "mean_absolute_difference_in_changes_between_members_as_percent_of_their_mean_size": 30.1}, "HSE06 against r²SCAN": {"on_each_member's_sign": {"agree": 3, "disagree": 0}, "on_each_pair's_order": {"agree": 3, "disagree": 0}, "mean_difference": 0.577, "mean_absolute_difference_as_percent_of_the_mean_size": 6.3, "mean_absolute_difference_in_changes_between_members_as_percent_of_their_mean_size": 42.5}}}]}